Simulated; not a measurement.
{"formula": "C7H4BrN", "space_group": "P2_1/c", "property": "relaxed structure and formation energy", "method": {"name": "r²SCAN+rVV10", "program": "dft", "known_error": "On molecular and organic crystals with hydrogen in our tests, none with a Hubbard U, it put 14 formation energies 0.1 eV per atom below their measured enthalpies, and made volumes 5% too small, on average. Its competing phases and elements may have used any of our builds. Put on one zero, their energies agreed within 0.13 meV per atom in nine of ten, but about one magnetic run in fifty ended in another state."}, "notes": ["The hull is built from a list of measured and predicted phases of these elements, in the same method. Most of those were relaxed by a learned potential and then loosely by DFT, which in a few left the potential's cell as it was.", "The formation energy leaves out zero-point energy, which matters with so much hydrogen.", "The cohesive energy is relative to free atoms, and not to free molecules.", "An organic compound can lie far above the hull and still keep, since its bonds change only over high barriers.", "The groups are judged by their atoms' distances, and leave out bonds to metals.", "A label such as C1 counts that element's sites, in the structure's order.", "The formation energy is relative to graphite, H₂ molecules, N₂ molecules and solid Br₂.", "Our list of phases has no other structure of this formula, so none was compared.", "In a crystal of molecules, the gap in r²SCAN+rVV10 was typically 35 to 45% narrower than by G₀W₀ in our tests."], "values": {"formation_energy_eV_per_atom": 0.111, "energy_above_hull_meV_per_atom": 387, "cohesive_energy_eV_per_atom": 5.24, "band_gap_eV": 3.73, "gap_is_direct": false, "least_direct_gap_eV": 3.74, "density_g_per_cm3": 1.93, "volume_Å3_per_atom": 12.06, "magnetic_order": "none", "covalent_groups_of_non_metals_per_formula_unit": {"C7H4BrN": 1}, "dimensions_of_bonding": 0, "is_polar": false, "nearest_neighbours_Å": {"C–H": 1.08, "C–N": 1.16, "C–C": 1.38, "C–Br": 1.89}, "neighbours": {"C1, C2, C3 and C4": "1 H at 1.08 Å and 2 C at 1.38 to 1.40 Å (C–C–C 120°)", "C5": "3 C (2 at 1.40 and 1 at 1.42 Å)", "C6": "2 C at 1.38 and 1.40 Å (121° apart) and 1 Br at 1.89 Å", "C7": "1 N at 1.16 Å and 1 C at 1.42 Å (N–C–C 179°)", "H1, H2, H3 and H4": "1 C at 1.08 Å", "N": "1 C at 1.16 Å", "Br": "1 C at 1.89 Å"}, "lowest_mixture_of_other_formulas": [{"formula": "C", "share_of_atoms": 0.538}, {"formula": "NH4Br", "space_group": "P-43m", "share_of_atoms": 0.462, "formation_energy_eV_per_atom": -0.6, "structure_is_from": "the Materials Project"}], "energy_above_that_mixture_meV_per_atom": 387}, "structure": {"cell": {"a": 3.828, "b": 10.081, "c": 16.318, "beta": 95.21}, "sites": [["C", "4e", 0.0215, 0.1355, 0.3396], ["C", "4e", 0.0775, 0.1943, 0.483], ["C", "4e", 0.092, 0.6857, 0.5349], ["C", "4e", 0.1332, 0.105, 0.4205], ["C", "4e", 0.1436, 0.7428, 0.6796], ["C", "4e", 0.199, 0.6542, 0.6158], ["C", "4e", 0.2517, 0.7114, 0.7629], ["H", "4e", 0.0631, 0.0668, 0.2905], ["H", "4e", 0.1391, 0.6172, 0.4861], ["H", "4e", 0.1671, 0.1721, 0.5465], ["H", "4e", 0.2649, 0.0114, 0.4338], ["N", "4e", 0.3391, 0.688, 0.8312], ["Br", "4e", 0.41, 0.0126, 0.1401]], "relaxed_in": "r²SCAN+rVV10", "before_relaxation": {"source": "a measured one from the Crystallography Open Database", "space_group": "P2_1/c", "cell": {"a": 3.925, "b": 10.348, "c": 16.387, "beta": 95.01}, "sites": [["C", "4e", 0.0033, 0.1391, 0.3368], ["C", "4e", 0.0736, 0.1934, 0.4793], ["C", "4e", 0.0904, 0.689, 0.5366], ["C", "4e", 0.1196, 0.1079, 0.4166], ["C", "4e", 0.1563, 0.7422, 0.6803], ["C", "4e", 0.2026, 0.6572, 0.6163], ["C", "4e", 0.2738, 0.7097, 0.7648], ["H", "4e", 0.0323, 0.0798, 0.2937], ["H", "4e", 0.1249, 0.6312, 0.4931], ["H", "4e", 0.1547, 0.1717, 0.5339], ["H", "4e", 0.2309, 0.0277, 0.4282], ["N", "4e", 0.3638, 0.6869, 0.8297], ["Br", "4e", 0.4075, 0.0065, 0.1381]]}}, "measured": ["Measured at 174 K: a = 3.925 Å, b = 10.348 Å, c = 16.387 Å and β = 95.01° (Britton, Acta Crystallographica C, 2007; COD 2015769). The relaxed volume is 5.4% smaller. In the measured cell, the relaxed fractional coordinates put every atom but H within 0.11 Å of its measured place, and every H within 0.23 Å. A measured place of H is often rough, above all where it was found with X-rays, which hardly see H and put it too near the atom that it is bonded to. One C atom's nearest N in the measured crystal lies at 1.12 Å, and in the relaxed one those two lie 1.16 Å apart. Either the calculation or the measurement may be at fault, since published coordinates are often much less sure than the cell."], "notes_on_the_results": {"notes": ["DFT reaches this structure both by itself and after a learned potential has taken the relaxation's first steps. No distortion of lower symmetry was looked for, except any that an order of spins or orbitals brings, so the crystal may be unstable against one.", "Its volume ends 5% smaller than in the measured structure from which it began. The calculation leaves out thermal and zero-point expansion.", "The strongest bonds, judged by their lengths, form separate C₇H₄NBr groups, and the shortest contact between those is H–H at 2.52 Å. Between atoms other than H it is N–Br at 3.19 Å.", "No moments survive from a start with parallel spins.", "The band gap is indirect, from a point near k = (0.34, 0.02, −0.1) to the zone-boundary point k = (0.5, 0, 0). At their nearest, the two edges' k-points lie 0.27 Å⁻¹ apart. The least direct gap lies at the zone-boundary point k = (0.5, 0, 0). Here k is in the reciprocal axes of the conventional cell."]}, "run_times": {"relaxation_and_ground_state": ["The learned potential PET-MAD, first guess at the structure, which DFT may not use (52 atoms): 27 s on 4 vCPUs (AMD EPYC).", "r²SCAN+rVV10 single point, 2 runs (52 atoms, spin-polarised): 11 s (16 k-points) and 11 s (20 k-points) on 16 vCPUs (AMD EPYC).", "r²SCAN+rVV10 relaxation, 5 runs (52 atoms): from 9 s (20 k-points, 2 steps) to 29 s (16 k-points, 12 steps) on 16 vCPUs, summing to 99 s.", "r²SCAN+rVV10 single point with band energies, 3 runs (52 atoms, 20 k-points): from 10 s (bands at 15 k-points) to 47 s (bands at 31 k-points) on 16 vCPUs, summing to 82 s.", "Together these used 56 vCPU-minutes."]}}